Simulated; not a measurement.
{"material": "Hf0.5Zr0.5O2, as a (011) film at -1% biaxial strain", "wanted": "its permittivity, stiffness and piezoelectric constants", "series": ["Hf0.5Zr0.5O2, in a cell of 32 formula units, as a film at -1% strain: the film's plane changes", "Hf0.5Zr0.5O2, in a cell of 32 formula units, as a (011) film: the strain changes", "Fluorite oxides, in a cell of 32 formula units, as a (011) film at -1% strain: the host changes"], "method": "Plane-wave PAW DFT in our DFT code, at 0 K, in a neutral periodic cell of 32 formula units, Hf16Zr16O64, with a smooth cutoff centred at 570 eV (510 in HSE06). Structures were searched with the learned potential PET-MAD, and relaxed on the forces of r²SCAN+rVV10. The cations are in one fixed quasi-random arrangement. The film is a bulk cell with no surfaces, whose plane is held at this strain from the same composition's stress-free polar phase (positive is tensile). It can stretch and shear out of that plane. The other phases are clamped to that plane, each in the lowest of the orientations that fit it best. One that wasn't found may last in an orientation that fits less well. Values in r²SCAN, PBEsol and LDA are each relaxed again in that functional, on its own lattice. Gaps are between the last filled and the first empty level on four k-points that include Γ, after a search for lower electronic states, and HSE06's are on the r²SCAN+rVV10 structures. Optical permittivities and Born charges are by perturbation theory, on k-points that our DFT code refines. The ions' harmonic response, the stiffness and the Berry phases are by finite differences on the k-point (¼, ¼, ¼).", "definitions": "Permittivities are relative and at fixed strain, stiffnesses are at fixed field, and piezoelectric constants are the proper ones. All are those of one domain, with no part from moving walls, hopping defects or a change of phase. Axes 1, 2 and 3 are x, y and z, which lie along or near each cell's a, b and c. In the polar phase a is the long axis, and c points along the polarisation as counted from the fluorite structure. The tetragonal phase has a cell like the fluorite's, and its fourfold axis is that of its largest shift, which is usually a. d33f is along the normal of the film, with the plane across it clamped. A mean is a third of the trace. Stiffnesses are the slopes of the stress in the strained state, and C13 is that of σ3. The effective polar frequency is that at which one vibration with all the Born charges' strength would give the ions' part of the permittivity. The shifts are means along axis 3, for a field or a strain along it, and linearity is tested only there. Coordinations are Hoppe's effective ones.", "known_errors": ["Mean errors of r²SCAN+rVV10 against measurements at room temperature, with marks that were set beforehand: monoclinic and polar fluorites' static permittivity, 17% on 4 values (mark 25%); bulk yttria-stabilised zirconia's static permittivity, 21% on 4 values (mark 20%) and 44% on 1 change with doping, which misses; doped tetragonal and cubic films' static permittivity, 41% on 6 values (mark 25%), which misses; yttria-stabilised zirconia's optical permittivity, 9% on 1 value (mark 10%).", "For HfO2 and its alloys alone, the sizes were off by these amounts: static permittivity −31 to +145% (8 values).", "For ZrO2 and its alloys alone, the sizes were off by these amounts: static permittivity −11 to +27% (6 values); optical permittivity +9% (1 value).", "Laboratories differ by up to about half on these permittivities. Stiffnesses, piezoelectric constants, strained films and uncompensated vacancies weren't checked against measurements.", "Against denser k-meshes, in one or two doped cells, the semilocal permittivities, stiffnesses and e33 moved by 0.2% at most, and the shears' e by under 2%, but the one k-point splits tetragonal HfO2's two equal principal values by up to 6%.", "In 16 polar cells VASP, along our DFT code's patterns of shifts, differed on average by 2.9% in the ions' part of ε33, 3.7% in e33 and 0.6% in C33.", "In 3 doped hafnias, the standard deviation between two or three quasi-random arrangements was 0 to 2% in the monoclinic phase's mean static permittivity, 1 to 5% in the polar one's, 18 to 39% in the tetragonal one's and 7 to 43% in e33.", "In 5 doped zirconias, the standard deviation between two or three quasi-random arrangements was 0 to 1% in the monoclinic phase's mean static permittivity, 1 to 10% in the polar one's, 2 to 7% in the tetragonal one's and 3 to 32% in e33."], "doubts": ["Some of these results are doubtful; see the notes after them."], "phases": {"polar orthorhombic (Pca2₁)": {"mean_static_permittivity": {"r²SCAN+rVV10": 22.2, "r²SCAN": 22.9, "PBEsol": 23.5, "LDA": 22.2}, "static_permittivity_normal_to_the_film": {"r²SCAN+rVV10": 23.9, "r²SCAN": 24.7, "PBEsol": 25.3, "LDA": 23.7}, "static_permittivity_11_22_33": {"r²SCAN+rVV10": [19.4, 24.3, 23.1], "r²SCAN": [19.8, 25.1, 23.7], "PBEsol": [20.5, 26.2, 23.9], "LDA": [19.4, 24.6, 22.5]}, "mean_optical_permittivity": {"r²SCAN+rVV10": 4.91, "r²SCAN": 4.88, "PBEsol": 5.34, "LDA": 5.34}, "e33_C_per_m2": {"r²SCAN+rVV10": -1.51, "r²SCAN": -1.33, "PBEsol": -1.44, "LDA": -1.66}, "e31_C_per_m2": {"r²SCAN+rVV10": -1.26, "r²SCAN": -1.44, "PBEsol": -1.2, "LDA": -0.99}, "e32_C_per_m2": {"r²SCAN+rVV10": -1.54, "r²SCAN": -1.52, "PBEsol": -1.47, "LDA": -1.44}, "e15_C_per_m2": {"r²SCAN+rVV10": -0.14, "r²SCAN": -0.17, "PBEsol": -0.14, "LDA": -0.09}, "e24_C_per_m2": {"r²SCAN+rVV10": 0.75, "r²SCAN": 0.75, "PBEsol": 0.8, "LDA": 0.81}, "d33f_pm_per_V": {"r²SCAN+rVV10": -1.44, "r²SCAN": -1.23, "PBEsol": -1.21, "LDA": -1.38}, "C11_C22_C33_GPa": {"r²SCAN+rVV10": [428, 421, 400], "r²SCAN": [411, 420, 405], "PBEsol": [411, 404, 385], "LDA": [444, 423, 396]}, "C23_C13_C12_GPa": {"r²SCAN+rVV10": [139, 130, 172], "r²SCAN": [139, 124, 162], "PBEsol": [137, 130, 167], "LDA": [145, 145, 186]}, "C44_C55_C66_GPa": {"r²SCAN+rVV10": [94, 101, 141], "r²SCAN": [92, 95, 136], "PBEsol": [87, 94, 133], "LDA": [92, 102, 143]}, "gap_eV": {"r²SCAN+rVV10": 4.59, "r²SCAN": 4.58, "PBEsol": 4.03, "LDA": 4.06, "HSE06": 5.72}, "lattice_constants_A": {"r²SCAN+rVV10": [5.198, 5.042, 5.058], "r²SCAN": [5.214, 5.052, 5.072], "PBEsol": [5.19, 5.037, 5.051], "LDA": [5.146, 5.0, 5.01]}, "what_explains_them_in_r²SCAN+rVV10": {"angles_deg": [88.9, 90.0, 90.0], "volume_per_cation_site_A3": 33.13, "density_g_per_cm3": 8.362, "by_element": {"Hf": {"coordination": 6.8, "bond_A": 2.127, "bader_charge_e": 2.73, "mean_born_charge_e": 5.25, "shift_against_O_pm_per_MV_per_cm": 0.71, "shift_against_O_pm_per_percent_of_strain": -1.08}, "Zr": {"coordination": 6.8, "bond_A": 2.14, "bader_charge_e": 2.69, "mean_born_charge_e": 5.34, "shift_against_O_pm_per_MV_per_cm": 0.75, "shift_against_O_pm_per_percent_of_strain": -1.13}, "O": {"coordination": 3.4, "bond_A": 2.132, "bader_charge_e": -1.36, "mean_born_charge_e": -2.65}}, "mean_stress_in_the_plane_GPa": -3.8, "anions'_mean_polar_shift_A": 0.293, "effective_polar_frequency_per_cm": 318, "ions'_part_of_the_permittivity_33": {"linear": 18.3, "between fields of ±1 MV/cm": 18.3}, "with_the_ions_clamped": {"e33_C_per_m2": 0.65, "C33_GPa": 450}, "ions'_part_of_e33_C_per_m2": {"linear": -2.17, "between strains of ±0.5%": -2.17}}}, "tetragonal (P4₂/nmc)": {"orientation": "It has its fourfold axis in the film's plane.", "mean_static_permittivity": {"r²SCAN+rVV10": 79.4, "r²SCAN": 178.9, "PBEsol": 81.6, "LDA": 52.0}, "static_permittivity_normal_to_the_film": {"r²SCAN+rVV10": 168.5, "r²SCAN": 459.7, "PBEsol": 169.2, "LDA": 89.5}, "static_permittivity's_principal_values": {"r²SCAN+rVV10": [17.6, 52.3, 168.5], "r²SCAN": [17.5, 59.4, 459.7], "PBEsol": [18.8, 56.8, 169.2], "LDA": [19.0, 47.5, 89.5]}, "mean_optical_permittivity": {"r²SCAN+rVV10": 4.93, "r²SCAN": 4.91, "PBEsol": 5.38, "LDA": 5.39}, "gap_eV": {"r²SCAN+rVV10": 4.8, "r²SCAN": 4.81, "PBEsol": 4.22, "LDA": 4.2, "HSE06": 5.92}, "lattice_constants_A": {"r²SCAN+rVV10": [5.198, 5.052, 5.052], "r²SCAN": [5.214, 5.064, 5.064], "PBEsol": [5.19, 5.044, 5.044], "LDA": [5.146, 5.003, 5.002]}, "share_of_Hf_and_Zr_with_eight_bonds_of_those_that_vacancies_allow": {"r²SCAN+rVV10": 1.0, "r²SCAN": 1.0, "PBEsol": 1.0, "LDA": 1.0}, "what_explains_them_in_r²SCAN+rVV10": {"angles_deg": [88.9, 90.0, 90.0], "volume_per_cation_site_A3": 33.16, "density_g_per_cm3": 8.357, "by_element": {"Hf": {"coordination": 6.6, "bond_A": 2.138, "bader_charge_e": 2.74, "mean_born_charge_e": 5.32, "shift_against_O_pm_per_MV_per_cm": 4.48}, "Zr": {"coordination": 6.7, "bond_A": 2.151, "bader_charge_e": 2.7, "mean_born_charge_e": 5.4, "shift_against_O_pm_per_MV_per_cm": 4.05}, "O": {"coordination": 3.3, "bond_A": 2.144, "bader_charge_e": -1.36, "mean_born_charge_e": -2.68}}, "mean_stress_in_the_plane_GPa": -1.5, "anions'_mean_tetragonal_shift_along_a_b_c_A": [0.26, 0.0, 0.0], "effective_polar_frequency_per_cm": 154, "ions'_part_of_the_permittivity_33": {"linear": 105.0, "between fields of ±1 MV/cm": 104.8}}}, "monoclinic (P2₁/c)": {"orientation": "It has its long axis (when stress-free) at about 45° to the film's normal, its twofold axis in the film's plane and the normal within its acute angle.", "mean_static_permittivity": {"r²SCAN+rVV10": 21.9, "r²SCAN": 22.8, "PBEsol": 22.9, "LDA": 21.2}, "static_permittivity_normal_to_the_film": {"r²SCAN+rVV10": 18.8, "r²SCAN": 19.3, "PBEsol": 19.8, "LDA": 18.7}, "static_permittivity's_principal_values": {"r²SCAN+rVV10": [16.2, 22.8, 26.6], "r²SCAN": [16.6, 23.9, 27.8], "PBEsol": [17.1, 23.7, 27.8], "LDA": [16.2, 22.0, 25.6]}, "mean_optical_permittivity": {"r²SCAN+rVV10": 4.72, "r²SCAN": 4.7, "PBEsol": 5.13, "LDA": 5.13}, "gap_eV": {"r²SCAN+rVV10": 4.53, "r²SCAN": 4.55, "PBEsol": 3.97, "LDA": 3.96, "HSE06": 5.63}, "lattice_constants_A": {"r²SCAN+rVV10": [5.198, 5.116, 5.391], "r²SCAN": [5.214, 5.126, 5.408], "PBEsol": [5.19, 5.111, 5.385], "LDA": [5.146, 5.075, 5.336]}, "what_explains_them_in_r²SCAN+rVV10": {"angles_deg": [84.6, 90.0, 89.9], "volume_per_cation_site_A3": 35.68, "density_g_per_cm3": 7.766, "by_element": {"Hf": {"coordination": 6.4, "bond_A": 2.132, "bader_charge_e": 2.73, "mean_born_charge_e": 5.22, "shift_against_O_pm_per_MV_per_cm": 0.5}, "Zr": {"coordination": 6.4, "bond_A": 2.145, "bader_charge_e": 2.69, "mean_born_charge_e": 5.28, "shift_against_O_pm_per_MV_per_cm": 0.51}, "O": {"coordination": 3.3, "bond_A": 2.141, "bader_charge_e": -1.36, "mean_born_charge_e": -2.62}}, "mean_stress_in_the_plane_GPa": 7.5, "effective_polar_frequency_per_cm": 310, "ions'_part_of_the_permittivity_33": {"linear": 12.5, "between fields of ±1 MV/cm": 12.5}}}}, "changes": {"from": "Hf0.5Zr0.5O2, as a (011) film at 0% biaxial strain", "the polar phase's static permittivity normal to the film": {"r²SCAN+rVV10": -0.4, "r²SCAN": -0.5, "PBEsol": -0.4, "LDA": -0.4, "methods_agree_on_the_sign": "yes"}, "the polar phase's e33, in C/m²": {"r²SCAN+rVV10": 0.0, "r²SCAN": 0.04, "PBEsol": -0.01, "LDA": -0.05, "methods_agree_on_the_sign": "no"}, "the polar phase's d33 with its plane clamped, in pm/V": {"r²SCAN+rVV10": 0.46, "r²SCAN": 0.55, "PBEsol": 0.5, "LDA": 0.36, "methods_agree_on_the_sign": "yes"}, "the tetragonal phase's static permittivity normal to the film, with its fourfold axis in the film's plane": {"r²SCAN+rVV10": 67.2, "r²SCAN": 324.6, "PBEsol": 60.3, "LDA": 15.1, "methods_agree_on_the_sign": "yes"}, "the monoclinic phase's static permittivity normal to the film, with its long axis (when stress-free) at about 45° to the film's normal, its twofold axis in the film's plane and the normal within its acute angle": {"r²SCAN+rVV10": -1.0, "r²SCAN": -1.2, "PBEsol": -1.0, "LDA": -0.7, "methods_agree_on_the_sign": "yes"}}, "r²SCAN+rVV10_structure_of_the_polar_phase": {"cell_A": [[10.396, 0.0, 0.0], [-0.002, 10.084, 0.091], [-0.002, 0.105, 10.116]], "fractional_positions": {"Hf": "0.9846 0.9909 0.9995; 0.9845 0.9904 0.4997; 0.0167 0.7595 0.2512; 0.9844 0.4908 0.4990; 0.0160 0.2589 0.7501; 0.7337 0.7581 0.5005; 0.7338 0.2589 0.5008; 0.5162 0.7584 0.7501; 0.5159 0.7585 0.2503; 0.4841 0.4910 0.9994; 0.4844 0.4912 0.4995; 0.5161 0.2595 0.7505; 0.2657 0.9904 0.2494; 0.2340 0.7594 0.0009; 0.2340 0.7588 0.5002; 0.2338 0.2583 0.9999", "Zr": "0.0158 0.7586 0.7504; 0.9860 0.4915 0.9999; 0.0163 0.2577 0.2505; 0.7652 0.9921 0.7493; 0.7655 0.9909 0.2504; 0.7339 0.7584 0.0010; 0.7649 0.4914 0.7491; 0.7652 0.4919 0.2502; 0.7346 0.2590 0.0008; 0.4846 0.9914 0.9996; 0.4852 0.9907 0.5000; 0.5153 0.2589 0.2509; 0.2650 0.9915 0.7499; 0.2654 0.4919 0.7494; 0.2652 0.4924 0.2493; 0.2338 0.2581 0.5008", "O": "0.8683 0.8553 0.8749; 0.8818 0.8538 0.6235; 0.8690 0.8526 0.3752; 0.8835 0.8539 0.1250; 0.9347 0.5877 0.8169; 0.8171 0.5878 0.5657; 0.9357 0.5881 0.3171; 0.8161 0.5876 0.0665; 0.8687 0.3537 0.8734; 0.8821 0.3530 0.6237; 0.8678 0.3540 0.3753; 0.8824 0.3543 0.1245; 0.9349 0.0885 0.8178; 0.8162 0.0877 0.5654; 0.9355 0.0864 0.3181; 0.8165 0.0871 0.0671; 0.6166 0.8937 0.8736; 0.6328 0.8923 0.6242; 0.6176 0.8926 0.3745; 0.6321 0.8935 0.1249; 0.6850 0.6612 0.8179; 0.5664 0.6589 0.5695; 0.6853 0.6616 0.3190; 0.5649 0.6594 0.0701; 0.6165 0.3946 0.8744; 0.6322 0.3935 0.6239; 0.6175 0.3943 0.3755; 0.6319 0.3950 0.1240; 0.6844 0.1615 0.8176; 0.5655 0.1605 0.5695; 0.6857 0.1608 0.3198; 0.5658 0.1602 0.0688; 0.3680 0.8527 0.8743; 0.3820 0.8520 0.6242; 0.3679 0.8530 0.3739; 0.3812 0.8531 0.1248; 0.4353 0.5879 0.8175; 0.3168 0.5880 0.5659; 0.4356 0.5881 0.3178; 0.3164 0.5884 0.0658; 0.3685 0.3534 0.8745; 0.3829 0.3541 0.6244; 0.3681 0.3550 0.3746; 0.3820 0.3541 0.1232; 0.4345 0.0883 0.8162; 0.3159 0.0868 0.5663; 0.4345 0.0864 0.3160; 0.3153 0.0879 0.0675; 0.1175 0.8945 0.8755; 0.1325 0.8937 0.6235; 0.1180 0.8950 0.3745; 0.1327 0.8949 0.1247; 0.1853 0.6606 0.8207; 0.0669 0.6591 0.5679; 0.1857 0.6623 0.3186; 0.0662 0.6610 0.0705; 0.1176 0.3931 0.8739; 0.1313 0.3941 0.6239; 0.1170 0.3947 0.3742; 0.1339 0.3930 0.1235; 0.1853 0.1616 0.8180; 0.0649 0.1589 0.5698; 0.1859 0.1598 0.3177; 0.0655 0.1600 0.0668"}}, "notes_on_the_results": {"doubts": ["The methods disagree widely on the tetragonal phase's mean static permittivity: from 52.0 to 178.9."]}, "run_times": ["one phase's search with PET-MAD, and its r²SCAN+rVV10 relaxations in our DFT code, 3 runs (96 atoms): 60 to 85 s each on 4 vCPUs (AMD EPYC).", "one phase's r²SCAN+rVV10 relaxations in our DFT code as a clamped film, with starts and steps from PET-MAD, 3 runs (96 atoms): 59 to 191 s each on 8 vCPUs (Intel Xeon).", "r²SCAN+rVV10 relaxations and responses to fields and strains, for 3 phases, in our DFT code (96 atoms): 3,378 s on 16 vCPUs (AMD EPYC).", "the phases relaxed again in r²SCAN, in our DFT code, with steps from PET-MAD (96 atoms): 189 s on 8 vCPUs (Intel Xeon).", "r²SCAN relaxations and responses to fields and strains, for 3 phases, in our DFT code (96 atoms): 4,119 s on 16 vCPUs (Intel Xeon).", "the phases relaxed again in PBEsol, in our DFT code, with steps from PET-MAD (96 atoms): 104 s on 8 vCPUs (Intel Xeon).", "PBEsol relaxations and responses to fields and strains, for 3 phases, in our DFT code (96 atoms): 1,078 s on 16 vCPUs (AMD EPYC).", "the phases relaxed again in LDA, in our DFT code, with steps from PET-MAD (96 atoms): 299 s on 8 vCPUs (Intel Xeon).", "LDA relaxations and responses to fields and strains, for 3 phases, in our DFT code (96 atoms): 1,201 s on 16 vCPUs (AMD EPYC).", "HSE06 single points in our DFT code, with a search for lower electronic states (96 atoms): 1,704 s on 16 vCPUs (Intel Xeon)."]}